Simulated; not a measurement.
{"formula": "Ag5BS4", "space_group": "Pmmn", "property": "lattice thermal conductivity", "of": {"temperature_K": 600}, "method": {"name": "the phonons' Boltzmann equation with three-phonon, four-phonon and isotope scattering but none by electrons, and wave-like tunnelling between branches, on forces from r²SCAN", "program": "The DFT code, phono3py 4.13 and FourPhonon 1.3, with our own scripts for the force constants", "known_error": "In our tests near 300 K, some in PBEsol, crystals that were too anharmonic for this method or had imaginary modes came out at 0.3 to 4 times the measured value."}, "notes": ["The crystal is taken as perfectly ordered, and any mixing of its elements on one kind of site, as in a solid solution, would usually lower the conductivity, and greatly if their masses differ widely.", "In r²SCAN the crystal has no gap, or one of under 0.1 eV. Heat that electrons carry, which is most of a good metal's, is left out, and so is their scattering of phonons. In our test, InAs, InSb and black phosphorus, whose calculated gaps are under 0.1 eV, came within 13% of their measured conductivities. Cu, TiC and θ-TaN came within 15% of the lattice's part in published calculations that have that scattering, but W was 4 times as high. Al was about 2 to 3.5 times as high as published even without it. TiN, HfN, TaC and NbC, which were checked for their high values, were 4 to 9 times as high as published lattice parts.", "An element's sites are numbered in the order in which the structure lists them.", "The supercells' electrons are smeared by 0.2 eV, which weakens any anomaly that comes from the Fermi surface.", "Wavevectors q are in the reciprocal axes of the conventional cell.", "The remaining notes are on the crystal's structure and ground state.", "r²SCAN puts Cu's and Ag's filled d levels too high, so such a compound's gap is typically 0.6 to 1.1 eV too narrow, and can close."], "caution": "Some of these results are doubtful; see the notes after them.", "values": {"conductivity_W_per_m_K": null}, "structure": {"origin_choice": 2, "cell": {"a": 7.204, "b": 9.196, "c": 5.579}, "sites": [["Ag", "2a", 0.25, 0.25, 0.0794], ["Ag", "8g", 0.0472, 0.0813, 0.7173], ["B", "2b", 0.25, 0.75, 0.7939], ["S", "4e", 0.25, 0.578, 0.9928], ["S", "4f", 0.5167, 0.25, 0.3828]], "relaxed_in": "r²SCAN", "starting_structure": "a calculated one from the Alexandria database"}, "ground_state": {"method": "r²SCAN", "program": "dft", "energy_above_hull_meV_per_atom": 26, "magnetic_order": "none"}, "notes_on_the_results": {"notes": ["The conductivity isn't settled, since in displacements as large as thermal motion's at 600 K the cubic forces are 31.1% of the harmonic ones, and we trust force constants of the lattice at rest only up to 30%. The fitted force constants give no imaginary phonon.", "Its phonons' widths are on average 18.4% of their frequencies, counting none as over 100%, where we trust this perturbation theory only up to 8%. Without four-phonon scattering, whose calculated rates are unsure once they are so high, the mean width would be 11.1%. The solution itself came to 0.50 W/(m K), as a mean over directions. That and the figures below may be far off, and count as no values. In our tests, crystals that were too anharmonic mostly came out at 0.4 to 0.9 times their measured conductivities, but CuI at 4 times. The force constants were fitted to the forces in 70 randomly displaced supercells, without the long-range forces of Born charges, which need a gap.", "By direction, the solution came to 0.59 W/(m K) along a, 0.45 along b and 0.47 along c.", "The heat capacity is 2.17 MJ/(m³ K). In displacements as large as classical thermal motion's, the cubic forces are 31% of the harmonic ones. The strongest bonds set that figure, which says little of a loosely held atom. Over all the modes, most of which carry little heat, the phonons' widths are on average 18.4% of their frequencies, and would be 11.1% without four-phonon scattering. Four-phonon collisions make 30% of the scattering of those that carry the heat.", "Half of the heat is carried by phonons below 33 cm⁻¹, and nine tenths below 199, in a spectrum that reaches 629 and whose widest gap runs from 398 to 585. Half is carried by free paths of over 1.4 nm, in modes that hold 1.3% of the heat capacity. Half is carried by phonons that are faster than 1.3 km/s, and half by those that live longer than 1.1 ps. These medians follow whichever modes still carry the heat, so more scattering can raise them.", "By frequency, in steps of 50 cm⁻¹ from zero, the shares of the heat are 66, 15, 1, 8, 5 and 2%, with 3% above 300. By branch, counted from the lowest at each wavevector, the first 6 carry 19, 24, 7, 6, 4 and 2%, and the other 54 together 38%.", "These are the 8 modes with the largest shares of the heat on this mesh of 315 wavevectors, each with its number of equivalent wavevectors, its frequency, speed and lifetime, and their joint share: branch 1 at q = (1/7, 0, 1/9), ×4, 14 cm⁻¹, 1.3 km/s, 13 ps, 2.9%; branch 1 at q = (1/7, 1/5, 1/9), ×8, 17 cm⁻¹, 1.5 km/s, 5.2 ps, 2.9%; branch 4 at q = (1/7, 0, 0), ×2, 25 cm⁻¹, 3.3 km/s, 3.7 ps, 2.9%; branch 2 at q = (0, 0, 1/9), ×2, 13 cm⁻¹, 1.9 km/s, 11 ps, 2.8%; branch 2 at q = (0, 1/5, 0), ×2, 13 cm⁻¹, 1.8 km/s, 9.2 ps, 2.5%; branch 2 at q = (1/7, 0, 0), ×2, 14 cm⁻¹, 2.0 km/s, 7.5 ps, 2.3%; branch 1 at q = (0, 1/5, 0), ×2, 12 cm⁻¹, 1.6 km/s, 11 ps, 2.3%; branch 2 at q = (1/7, 1/5, 0), ×4, 18 cm⁻¹, 1.8 km/s, 4.6 ps, 2.0%. The modes nearest Γ also stand for the longer waves that the mesh misses, so their shares, and those of the lowest frequencies, depend on the mesh. The four-phonon rates are sampled at random, so the lifetime and share of a mode that is scattered mostly that way can be far off.", "It would be 19% higher without four-phonon scattering, 1% higher with one isotope of each element, and the same by relaxation times. Tunnelling between modes gives 66% of it, or 0.33 W/(m K), which is left out of the shares of the heat above. Our own correction for the longest sound waves, which phono3py's mesh samples poorly, gives 5% of the conductivity. In grains of 100 nm, whose walls scatter every phonon, it is 0.49 W/(m K), or 98% as much. That includes 0.33 W/(m K) of tunnelling, which was calculated again with the walls' scattering added to the modes' widths. Of the heat in those grains, tunnelling aside, half is carried below 35 cm⁻¹ and nine tenths below 203, and the lowest three branches carry 48%. With tunnelling, the conductivity within such a grain is 0.58 W/(m K) along a, 0.44 along b and 0.46 along c. Tunnelling isn't calculated again for the mean values without four-phonon scattering and with one isotope of each element, but is held at 0.33 W/(m K).", "By the fitted force constants, the lowest optical mode at Γ is 23 cm⁻¹, with 81% of its kinetic energy on Ag (43% on Ag2 and 39% on Ag1) and 18% on S (13% on S2); and the lowest mode of the waves that double the cell, at q = (0, 1/2, 0), is 27 cm⁻¹, moving the atoms mostly along a, with 87% of its kinetic energy on Ag (71% on Ag2 and 16% on Ag1) and 12% on S. Under 40 cm⁻¹ the fit can be off by tens of cm⁻¹, and can hide a weak instability. A mode can be low because its atoms are heavy, so these shares needn't show which atom is held most loosely.", "At 600 K its phonons are strongly damped. Heat then also shifts their frequencies, which is left out, and can change the value by a third or more.", "A separate calculation of its harmonic spectrum, by frozen waves, found no imaginary mode at its own wavevectors."]}, "run_times": {"this_property": ["Drawing of randomly displaced supercells: 2 s on 4 vCPUs (AMD EPYC).", "r²SCAN single point, 74 runs: from 14 s (60 atoms, 18 k-points) to 3.7 min (100 atoms, 40 k-points) on 16 vCPUs, summing to 98 min.", "phono3py and FourPhonon, phonon Boltzmann transport with three-phonon scattering and randomly sampled four-phonon processes, after a fit of force constants to given forces (20 atoms, 315 three-phonon q-points): 6.2 min on 16 vCPUs (AMD EPYC).", "Together these used 28 vCPU-hours."]}}